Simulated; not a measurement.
{"formula": "CsSrNbS4", "space_group": "P2_1/m", "property": "spin–orbit splittings at the band edges", "method": {"name": "r²SCAN with spin–orbit coupling", "program": "dft", "known_error": "In our tests on 11 semiconductors with no atom heavier than tellurium, r²SCAN's split-off energies were typically 5% under the measured ones (in Carrier and Wei, arXiv:cond-mat/0403409), while its gaps are usually too narrow, and its spin splittings have had only one test against measurement (Sakano et al., arXiv:1205.3005)."}, "notes": ["The bands, and so the gap, were made self-consistent with spin–orbit coupling, with no atom moved.", "The crystal has an inversion, which with time reversal keeps every level twofold, so no band's spins are split.", "Coordinates of k are in the reciprocal axes of the conventional cell.", "The remaining notes are on the crystal's structure and ground state.", "The gap in r²SCAN+rVV10 is typically 20 to 30% too narrow, by our tests."], "values": {"r²SCAN_gap_without_the_coupling_eV": 2.5, "r²SCAN_gap_with_the_coupling_eV": 2.5, "valence_top_at": "near k = (0.33, 0, 0.25)", "conduction_bottom_at": "Γ", "valence_spin_splitting_meV": 0, "valence_spin_splitting_coefficient_α_eV_Å": 0, "conduction_spin_splitting_meV": 0, "conduction_spin_splitting_coefficient_α_eV_Å": 0}, "structure": {"cell": {"a": 6.951, "b": 6.942, "c": 9.458, "beta": 108.31}, "sites": [["Cs", "2e", 0.2207, 0.25, 0.4348], ["Sr", "2e", 0.2694, 0.25, 0.9519], ["Nb", "2e", 0.7093, 0.25, 0.8229], ["S", "2e", 0.9058, 0.25, 0.0644], ["S", "2e", 0.9064, 0.25, 0.6709], ["S", "4f", 0.5047, 0.0068, 0.217]], "relaxed_in": "r²SCAN+rVV10", "starting_structure": "a calculated one from the Alexandria database"}, "ground_state": {"method": "r²SCAN+rVV10", "program": "dft", "energy_above_hull_meV_per_atom": 0, "magnetic_order": "none"}, "notes_on_the_results": {"notes": ["Without the coupling, neither edge is a threefold level that lies clear of the other bands, so no split-off energy is given."]}, "run_times": {"this_property": ["r²SCAN single point, 2 runs (14 atoms): 18 s (24 k-points) and 37 s (90 k-points) on 4 vCPUs (Intel Xeon).", "r²SCAN single point with band energies (14 atoms, 24 k-points, bands at 76 k-points): 8 s on 16 vCPUs (AMD EPYC).", "r²SCAN single point with band energies, 2 runs (14 atoms, 24 k-points): 25 s (bands at 20 k-points) and 27 s (bands at 17 k-points) on 4 vCPUs (Intel Xeon).", "r²SCAN+SOC single point with band energies (14 atoms, 24 k-points, with a search for the band edges over many further k-points): 26 s on 16 vCPUs (Intel Xeon).", "Together these used 16 vCPU-minutes."]}}